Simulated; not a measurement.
{"formula": "RbVO(SO4)2", "space_group": "P2_12_12_1", "property": "electric field gradients and quadrupole couplings", "method": {"name": "r²SCAN", "program": "dft", "known_error": "In our tests on 74 crystals, 83 quadrupole couplings of various elements lay typically 10% from the measured ones, and within 25% four times in five, though small ones can be far off."}, "notes": ["The gradients are for atoms at rest. Vzz is the tensor's principal value of largest size. A coupling is the size of eQVzz/h, for the isotope's tabulated quadrupole moment Q (Stone, IAEA, INDC(NDS)-0833, 2021). A site's number counts its element's sites in the structure's order.", "The remaining notes are on the crystal's structure and ground state.", "The gap in r²SCAN is typically 20 to 30% too narrow, by our tests."], "caution": "Some of these results are doubtful; see the notes after them.", "values": {"sites": {"Rb": {"Vzz_1e21_V_per_m2": 3.8, "asymmetry": 0.42, "isotope": "87Rb", "quadrupole_coupling_size_MHz": 12.3, "highest_NQR_line_MHz": 6.31}, "V": {"Vzz_1e21_V_per_m2": -2.78, "asymmetry": 0.94, "Vzz_axis": "towards a neighbouring O", "isotope": "51V", "quadrupole_coupling_size_MHz": 3.5, "highest_NQR_line_MHz": 0.678}, "S1": {"Vzz_1e21_V_per_m2": -5.8, "asymmetry": 0.6, "isotope": "33S", "quadrupole_coupling_size_MHz": 9.73, "highest_NQR_line_MHz": 5.15}, "S2": {"Vzz_1e21_V_per_m2": -4.3, "asymmetry": 0.71, "isotope": "33S", "quadrupole_coupling_size_MHz": 7.22, "highest_NQR_line_MHz": 3.9}, "O1": {"Vzz_1e21_V_per_m2": 14.4, "asymmetry": 0.23, "isotope": "17O", "quadrupole_coupling_size_MHz": 8.9, "highest_NQR_line_MHz": 2.64}, "O2": {"Vzz_1e21_V_per_m2": 14.2, "asymmetry": 0.27, "isotope": "17O", "quadrupole_coupling_size_MHz": 8.79, "highest_NQR_line_MHz": 2.6}, "O3": {"Vzz_1e21_V_per_m2": 14.2, "asymmetry": 0.08, "isotope": "17O", "quadrupole_coupling_size_MHz": 8.82, "highest_NQR_line_MHz": 2.64}, "O4": {"Vzz_1e21_V_per_m2": 13.7, "asymmetry": 0.13, "isotope": "17O", "quadrupole_coupling_size_MHz": 8.49, "highest_NQR_line_MHz": 2.54}, "O5": {"Vzz_1e21_V_per_m2": 12.8, "asymmetry": 0.11, "isotope": "17O", "quadrupole_coupling_size_MHz": 7.92, "highest_NQR_line_MHz": 2.37}, "O6": {"Vzz_1e21_V_per_m2": 12.6, "asymmetry": 0.15, "isotope": "17O", "quadrupole_coupling_size_MHz": 7.81, "highest_NQR_line_MHz": 2.33}, "O7": {"Vzz_1e21_V_per_m2": -3.77, "asymmetry": 0.18, "isotope": "17O", "quadrupole_coupling_size_MHz": 2.33, "highest_NQR_line_MHz": 0.695}, "O8": {"Vzz_1e21_V_per_m2": 13.1, "asymmetry": 0.08, "isotope": "17O", "quadrupole_coupling_size_MHz": 8.1, "highest_NQR_line_MHz": 2.43}, "O9": {"Vzz_1e21_V_per_m2": 12.1, "asymmetry": 0.04, "isotope": "17O", "quadrupole_coupling_size_MHz": 7.5, "highest_NQR_line_MHz": 2.25}}}, "structure": {"cell": {"a": 4.952, "b": 8.907, "c": 16.89}, "sites": [["Rb", "4a", 0.225, 0.0868, 0.0618], ["V", "4a", 0.2458, 0.1677, 0.3091], ["S", "4a", 0.2428, 0.3795, 0.5743], ["S", "4a", 0.2479, 0.7715, 0.3006], ["O", "4a", 0.0197, 0.1943, 0.2149], ["O", "4a", 0.0256, 0.9189, 0.8874], ["O", "4a", 0.0435, 0.3313, 0.7626], ["O", "4a", 0.0535, 0.5842, 0.1404], ["O", "4a", 0.2101, 0.2308, 0.8852], ["O", "4a", 0.2149, 0.5123, 0.012], ["O", "4a", 0.2428, 0.3325, 0.3394], ["O", "4a", 0.244, 0.0833, 0.762], ["O", "4a", 0.2427, 0.7764, 0.0542]], "relaxed_in": "r²SCAN", "starting_structure": "a calculated one from the Materials Cloud three-dimensional crystals database, as copied in the data set Massive Atomic Diversity"}, "ground_state": {"method": "r²SCAN", "program": "dft", "energy_above_hull_meV_per_atom": 0, "magnetic_order": "none"}, "notes_on_the_results": {"notes": ["By Löwdin's projections, V's d orbitals hold 3.16 electrons, and dxy + dx²−y² − (dxz + dyz)/2 − dz² is −0.37, with z along the axis of Vzz. These counts move charge from anions to cations, so they compare only between sites with like neighbours, and to about 0.03 electron. A positive imbalance makes Vzz more positive, but uneven p orbitals, which aren't counted, often outweigh it.", "Where the asymmetry is near 1, Vzz's sign and axis say little."]}, "run_times": {"this_property": ["r²SCAN single point with electric field gradients (52 atoms, 60 k-points): 37 s on 16 vCPUs (AMD EPYC).", "r²SCAN single point (52 atoms, 60 k-points): 63 s on 16 vCPUs (AMD EPYC).", "Together these used 27 vCPU-minutes."]}}